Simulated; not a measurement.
{"material": "amorphous Si₇Ge₅Te₆₁Se₂₇", "nominal_atomic_percent": {"Ge": 5.0, "Se": 27.0, "Si": 7.0, "Te": 61.0}, "how_its_cells_were_made": "A learned potential (a NEP) cooled 6 melts of about 100 atoms (starting temperature 1200 K) at 0.7 K/ps, under 0.3 GPa, and another, PET-MAD, annealed them. VASP, in r²SCAN+rVV10 without spin, then relaxed each glass's atoms and volume at 0 K. The melts were cooled under a load, which was chosen to bring six trial glasses near their measured densities. So fast a quench leaves more disorder than a real glass has, and the composition may really crystallise or unmix.", "cell": "Number 4 of 6. One cell's values scatter about the glass's.", "atoms_in_the_cell": {"Ge": 5, "Se": 27, "Si": 7, "Te": 61}, "structure": {"method": "A learned potential's quench, last relaxed in r²SCAN+rVV10 by our DFT code.", "cubic_cell_side_angstrom": 15.115, "positions_angstrom": {"Ge": [[4.13, 13.05, 14.82], [10.16, 4.58, 14.22], [0.04, 1.06, 4.76], [5.3, 4.86, 1.33], [6.37, 13.01, 12.66]], "Se": [[1.57, 3.25, 10.18], [14.09, 1.36, 2.63], [5.35, 3.25, 7.94], [4.1, 12.21, 12.61], [14.69, 10.23, 4.32], [4.59, 5.51, 14.23], [13.55, 12.79, 1.73], [15.03, 3.13, 5.9], [6.22, 7.15, 8.57], [13.21, 0.49, 14.21], [9.41, 0.77, 13.1], [1.4, 15.1, 8.17], [9.63, 2.16, 9.91], [11.87, 14.27, 4.73], [1.09, 0.22, 11.89], [2.22, 14.32, 0.35], [13.49, 10.18, 12.68], [1.54, 3.28, 14.04], [11.24, 12.71, 13.95], [9.03, 6.56, 13.38], [4.39, 2.06, 12.48], [4.13, 11.2, 1.28], [6.1, 14.37, 14.64], [4.52, 2.6, 1.16], [2.55, 9.13, 14.21], [7.64, 4.95, 1.39], [4.37, 6.16, 3.01]], "Si": [[2.13, 2.22, 12.12], [0.56, 1.2, 9.87], [12.65, 14.69, 2.63], [13.34, 13.35, 14.62], [3.81, 3.37, 14.27], [13.52, 8.64, 3.15], [10.99, 14.97, 14.35]], "Te": [[9.03, 12.63, 1.64], [1.86, 7.66, 1.58], [6.57, 8.98, 12.27], [6.68, 12.73, 5.28], [2.34, 7.53, 5.71], [3.48, 9.44, 10.16], [11.77, 11.09, 7.1], [12.77, 14.08, 10.52], [8.25, 2.92, 14.86], [4.26, 9.7, 7.43], [1.79, 7.11, 12.85], [6.72, 14.5, 10.53], [6.21, 2.31, 4.21], [8.1, 6.58, 4.26], [13.97, 9.37, 6.65], [2.55, 11.76, 6.54], [5.63, 10.19, 4.71], [14.09, 14.1, 5.98], [9.18, 4.79, 10.05], [5.05, 6.22, 10.75], [10.41, 0.34, 1.69], [13.65, 5.44, 13.02], [8.17, 4.73, 7.27], [4.8, 4.3, 5.51], [11.74, 3.53, 12.43], [10.84, 8.36, 13.32], [9.59, 13.6, 7.51], [13.22, 1.54, 9.61], [3.75, 14.9, 9.36], [2.11, 13.49, 2.79], [11.84, 8.03, 10.45], [2.6, 0.52, 4.38], [8.53, 11.07, 8.57], [6.04, 12.15, 9.12], [9.34, 2.16, 6.99], [7.8, 8.77, 5.87], [2.07, 5.86, 7.84], [9.87, 8.19, 1.18], [6.79, 13.76, 2.77], [6.76, 4.03, 11.12], [8.2, 11.12, 12.8], [13.55, 6.39, 4.31], [14.84, 6.68, 9.1], [11.4, 5.26, 1.35], [12.35, 2.92, 6.19], [0.45, 11.25, 8.16], [5.26, 9.27, 0.01], [12.56, 10.72, 10.05], [10.26, 6.33, 6.25], [11.15, 9.48, 3.32], [13.89, 4.48, 0.46], [12.26, 4.88, 8.15], [8.87, 2.9, 4.2], [5.34, 0.77, 7.34], [14.4, 8.65, 0.84], [0.86, 8.81, 10.79], [1.13, 5.86, 3.74], [10.02, 14.38, 10.15], [15.08, 12.04, 13.35], [8.12, 8.3, 9.9], [7.71, 9.99, 1.71]]}}, "density": {"method": "The volume that VASP's r²SCAN+rVV10 gave after the learned potential's quench.", "known_error": "It was about 4% under the measured density in 32 chalcogenide glasses and films.", "g_per_cm3": 5.04}, "thermal_conductivity": {"method": "Calculated by the harmonic theory of Allen and Feldman, in r²SCAN+rVV10 without spin, by our plane-wave PAW DFT code. That relaxed the cell's atoms again at its volume, to 0.003 eV/Å, and found its force constants by perturbation theory, at 300 eV and Γ. They were interpolated to 4×4×4 wavevectors, with the long-ranged forces of the Born charges. A mode's diffusivity sums its couplings to the others by the heat flux, and we gave that sum's delta function a Gaussian's standard deviation of 0.3 meV, which is four spacings of the lower half of the modes. The modes have Bose–Einstein statistics, and the structure is frozen at every temperature. Anharmonicity, the long free paths of sound waves, any electrons' heat and a film's interfaces are left out.", "known_error": "It usually reads low, and it failed its check on changes. For about 35 chalcogenide glasses and films at room temperature, it gave a median of about 0.75 of the measured value, and 0.6 to 1.15 for eight in ten. Most bulk selenides read about 0.7, as did Ge₂Sb₂Te₅, the best-measured film, while one laboratory's films and two Te-rich glasses mostly read high. It followed the changes among bulk Ge–Ga–Se glasses, but among like tellurides it did worse than assuming none. Other temperatures are unchecked, and many such glasses soften or crystallise below 600 K.", "at_300_k_w_per_m_k": 0.127, "along_x_y_and_z_at_300_k_w_per_m_k": [0.132, 0.106, 0.142], "by_temperature_w_per_m_k": {"100 K": 0.12, "150 K": 0.124, "200 K": 0.125, "250 K": 0.126, "300 K": 0.127, "400 K": 0.127, "500 K": 0.127, "600 K": 0.127}}, "dielectric_response": {"method": "Perturbation theory in r²SCAN+rVV10 by our DFT code, on one shifted k-point, with the ions' part from the harmonic modes at Γ. One soft mode can dominate that part in a cell.", "known_error": "These weren't checked against measurements, and defect levels in a quenched cell's gap can inflate them. In 99 chalcogenide cells the electronic constant was a median 6% above that of a method in VASP, and the static one 9%. In this cell, the program warned that the k-points may be too few for this response.", "electronic_dielectric_constant": 13.3, "static_dielectric_constant": 31.5, "mean_born_charges_e": {"Ge": 2.46, "Se": -1.57, "Si": 2.36, "Te": 0.22}}, "run_times": ["r²SCAN+rVV10 relaxation, perturbation theory with a field and Allen–Feldman sums in our DFT code (100 atoms): 2,985 s on 16 vCPUs (AMD EPYC)."]}